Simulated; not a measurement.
{"material": "amorphous SiO₂/largely crystalline HfO₂ with an oxide layer of 50% La and 50% Lu, at 3.6×10¹⁴ cations/cm²", "family": "thinner and thicker dipole layers between amorphous silica and largely crystalline hafnia", "design": {"dopant": "Lu", "codopant": "La", "share": 50, "cations": 4}, "added_cations_1e14_per_cm2": {"La": 1.81, "Lu": 1.81}, "method": "Learned potentials made this structure. NEP89 quenched the two films, and PET-MAD relaxed them, and then, with every mass set to 25 u, melted the middle of the stack at 5000 K, held it at 3200 K for 4.5 ps, cooled it to 1400 K in 9 ps and then to 100 K, and relaxed it. r²SCAN at 500 eV (PAW, Γ point, dipole correction) then relaxed it for up to 12 steps, towards 0.12 eV/Å. Atoms tagged 0 stayed where the potentials put them, and those tagged 2 moved as one body. The undoped stacks' and crystalline oxides' values were calculated beforehand in the DFT code, with the same PAW files. A threshold shift is the vacuum step of a blank, which is the same stack with a layer of HfO₂, less this stack's. The blank's layer has as many cations as this one. What HSE06 adds to the blank is taken from a blank with eight. No cell was tested for whether bonds still join the silica to the hafnia.", "check_against_measurements": "At this dose the method failed its check. With La, Al and Y, mean shifts from the blank were 0.165 V off, where predicting no shift gives 0.166, though the three came out in the measured order. From the stack with no layer, which wasn't the check's zero, they were 0.05 V off. The measured values were interpolated or scaled from other doses, and the other elements and quantities are unchecked at this one. Measured with La alone, in other stacks: −55 mV for each 10¹⁴/cm² (Suarez-Segovia et al., IEEE Electron Device Letters), and −0.35 V from a cap of unknown dose (Sato et al., VLSI Symposium 2008). No measured shift was compared for Lu.", "limits": "There is no silicon channel, gate metal or fixed charge, and the layer was put at the interface by hand. The potentials have no explicit long-range electrostatics. PET-MAD's energies favour large dipoles more than r²SCAN's do, so it probably exaggerates differences between layers. The slab's free faces can set its gap. The melt's height is fixed by an assumed volume for each oxide, which the added thickness mostly repeats.", "note": "This is one small glass. Its step scatters from glass to glass by 0.6 to 1.2 V, depending on the layer, so only the mean of many is a prediction. A state's shares are as the DFT code divides it among the atoms, and another division would give other shares.", "zero_of_the_shifts": "The blank only adds HfO₂ to HfO₂, which should shift nothing, yet its vacuum step lies 0.21 ± 0.05 V from that of the stack with no layer, for an unknown cause. So the zero of these shifts is unsure by about that much, and those from the blank were mostly more negative than the measured ones.", "threshold_shift_of_all_cells_V": {"mean": -0.319, "standard_error": 0.07, "cells": 128, "mean_from_the_stack_with_no_layer": -0.106}, "r2SCAN": {"vacuum_step_hafnia_less_silica_eV": -1.426, "slab_gap_eV": 3.923, "highest_filled_state_shares": {"O": 0.92, "Si": 0.03, "Hf": 0.01, "Lu": 0.03, "La": 0.0}, "lowest_empty_state_shares": {"O": 0.4, "Si": 0.0, "Hf": 0.6, "Lu": 0.0, "La": 0.0}, "threshold_shift_V": -0.366, "largest_force_left_eV_per_angstrom": 0.331, "dopants": {"La": {"effective_coordination_number": 6.31, "oxygen_bond_angstrom": 2.45, "share_of_its_oxygens_on_Si": 0.25, "share_of_its_oxygens_on_Hf": 0.92}, "Lu": {"effective_coordination_number": 5.25, "oxygen_bond_angstrom": 2.221, "share_of_its_oxygens_on_Si": 0.44, "share_of_its_oxygens_on_Hf": 0.56}}, "Si_O_Si_bridges": 43, "oxygens_on_one_Si": 10, "O_O_bonds": 0}, "structure_from_the_learned_potentials": {"cell_angstrom": [10.5, 10.5, 28.0], "elements": "O Si O O O O O O O O O O O Si Si Si O O Si Si O O O O Si Si O Si Si O Si O Si O O O O Si O Si Si O O O Si O O O O O Si O O O O O O O Si O Si O Si O O Si Si Si Si O O O O Hf O O O Hf O O O Hf O O Hf O O Hf Hf O O Hf O O O O Hf O O O O Hf Hf O Hf O Hf Hf O Hf O O O Hf O O Hf O O Hf O O O Hf Hf O Hf O O O O Hf Hf O O Hf O O O O O Hf O O Lu La O O La O O O Lu O", "tags": "1001100011101111001100100000111001101100011111010110100111100001110011001211212221112211222111111221212222212112122211212211211122122112211122211111111111", "positions_angstrom": [[7.843, 8.734, 12.574], [8.002, 7.991, 6.09], [7.133, 3.147, 7.461], [8.018, 6.46, 9.43], [1.212, 6.544, 10.607], [8.863, 3.274, 5.554], [6.727, 7.056, 5.704], [1.797, 2.548, 8.54], [10.445, 8.044, 12.37], [5.267, 5.001, 13.004], [3.314, 7.865, 9.901], [3.029, 1.208, 6.626], [9.756, 10.412, 12.141], [7.013, 9.297, 13.891], [9.488, 4.005, 11.367], [8.996, 0.307, 15.621], [7.755, 9.486, 5.429], [6.931, 1.698, 5.204], [4.948, 5.0, 11.432], [4.357, 10.209, 12.246], [6.109, 5.636, 7.836], [7.339, 0.576, 7.565], [10.427, 3.839, 10.042], [2.779, 5.827, 8.442], [5.842, 5.8, 6.249], [6.678, 1.872, 8.332], [9.803, 2.257, 8.009], [6.895, 0.259, 6.006], [4.532, 8.838, 9.472], [8.988, 7.125, 17.145], [0.569, 6.464, 12.083], [10.271, 7.116, 8.222], [10.006, 3.238, 6.691], [1.347, 1.035, 12.866], [5.306, 3.484, 10.951], [5.298, 10.439, 6.008], [5.842, 6.007, 10.579], [6.786, 2.788, 11.199], [10.113, 4.796, 7.136], [2.876, 5.554, 6.842], [8.895, 7.682, 8.88], [7.071, 1.852, 9.887], [7.92, 3.966, 11.062], [5.536, 9.766, 13.374], [9.176, 8.958, 11.715], [8.777, 9.755, 16.863], [8.03, 8.326, 7.675], [3.424, 5.355, 10.99], [1.516, 6.285, 6.257], [4.875, 9.685, 10.796], [0.113, 1.333, 11.914], [4.183, 9.732, 8.174], [6.761, 2.151, 12.649], [0.881, 2.665, 6.042], [4.234, 6.1, 6.119], [9.128, 8.697, 10.136], [10.402, 10.432, 14.968], [4.107, 1.259, 12.218], [2.692, 6.379, 9.959], [3.01, 3.944, 6.649], [10.464, 6.344, 6.798], [6.355, 4.455, 5.434], [4.367, 0.51, 7.212], [9.832, 5.428, 12.057], [0.362, 1.289, 10.311], [6.417, 6.488, 9.18], [2.219, 2.569, 6.96], [7.271, 3.165, 5.848], [0.347, 2.488, 9.238], [5.811, 7.973, 9.006], [9.401, 7.14, 5.792], [5.075, 1.674, 8.114], [7.376, 7.108, 19.151], [9.153, 9.943, 22.368], [6.141, 4.076, 16.077], [0.348, 9.96, 18.758], [5.653, 8.479, 20.974], [0.358, 3.284, 17.093], [2.153, 0.702, 20.788], [2.154, 3.227, 20.976], [7.404, 0.736, 22.743], [7.261, 8.295, 17.442], [3.933, 1.422, 19.136], [3.907, 4.57, 18.155], [7.402, 7.361, 21.264], [3.901, 5.987, 22.735], [0.61, 4.593, 18.562], [1.144, 9.611, 13.468], [2.154, 9.944, 22.369], [3.904, 8.795, 22.795], [9.151, 0.696, 20.785], [5.796, 0.521, 18.688], [7.766, 0.093, 14.586], [5.931, 6.761, 17.035], [2.196, 2.269, 17.189], [3.995, 7.041, 14.946], [7.394, 3.219, 17.353], [3.903, 0.737, 22.739], [2.153, 8.477, 20.977], [3.051, 9.415, 12.835], [5.654, 5.953, 20.782], [2.245, 5.825, 18.684], [3.903, 2.112, 21.268], [9.153, 3.222, 20.979], [5.653, 4.696, 22.364], [7.4, 3.546, 22.794], [3.902, 7.363, 21.266], [2.386, 5.788, 15.05], [7.402, 8.795, 22.791], [4.092, 2.912, 16.568], [2.589, 9.878, 17.353], [0.404, 3.544, 22.794], [1.068, 4.338, 15.659], [5.654, 9.945, 22.368], [9.155, 8.474, 20.976], [0.4, 5.985, 22.744], [9.144, 0.461, 18.706], [3.898, 7.015, 19.193], [9.156, 5.946, 20.783], [2.046, 0.764, 18.607], [2.147, 5.951, 20.785], [3.904, 3.546, 22.794], [7.528, 1.863, 19.067], [9.181, 5.803, 18.596], [0.403, 7.357, 21.269], [6.818, 8.138, 15.006], [5.506, 5.78, 18.678], [3.764, 4.297, 15.1], [0.404, 8.793, 22.796], [7.402, 5.988, 22.735], [7.192, 4.588, 18.763], [2.153, 4.695, 22.367], [7.402, 2.109, 21.269], [0.425, 7.04, 19.12], [5.767, 1.92, 17.292], [0.404, 2.109, 21.268], [5.653, 3.229, 20.974], [0.229, 1.949, 18.981], [9.078, 4.307, 17.108], [4.241, 1.54, 15.17], [5.656, 0.703, 20.787], [9.153, 4.694, 22.368], [0.401, 0.734, 22.74], [7.489, 9.779, 18.982], [5.706, 5.944, 14.982], [4.005, 9.329, 15.554], [1.555, 6.194, 13.281], [9.849, 2.704, 12.299], [0.563, 8.465, 17.012], [1.736, 8.572, 14.985], [2.044, 6.597, 16.886], [5.576, 9.556, 17.338], [4.873, 2.651, 13.472], [9.061, 1.694, 16.59]]}, "structure_after_r2SCAN": {"cell_angstrom": [10.5, 10.5, 28.0], "elements": "O Si O O O O O O O O O O O Si Si Si O O Si Si O O O O Si Si O Si Si O Si O Si O O O O Si O Si Si O O O Si O O O O O Si O O O O O O O Si O Si O Si O O Si Si Si Si O O O O Hf O O O Hf O O O Hf O O Hf O O Hf Hf O O Hf O O O O Hf O O O O Hf Hf O Hf O Hf Hf O Hf O O O Hf O O Hf O O Hf O O O Hf Hf O Hf O O O O Hf Hf O O Hf O O O O O Hf O O Lu La O O La O O O Lu O", "tags": "1001100011101111001100100000111001101100011111010110100111100001110011001211212221112211222111111221212222212112122211212211211122122112211122211111111111", "positions_angstrom": [[7.793, 8.634, 12.475], [8.002, 7.991, 6.09], [7.133, 3.147, 7.461], [8.003, 6.481, 9.456], [1.239, 6.538, 10.677], [8.863, 3.274, 5.554], [6.727, 7.056, 5.704], [1.797, 2.548, 8.54], [10.412, 7.992, 12.383], [5.175, 4.728, 12.884], [3.331, 7.833, 9.913], [3.029, 1.208, 6.626], [9.719, 10.381, 12.101], [6.871, 9.074, 13.77], [9.428, 4.013, 11.295], [8.8, -0.002, 15.533], [7.755, 9.486, 5.429], [6.931, 1.698, 5.204], [4.908, 4.83, 11.306], [4.28, 10.218, 12.206], [6.109, 5.636, 7.836], [7.339, 0.576, 7.565], [10.43, 3.85, 10.021], [2.779, 5.827, 8.442], [5.842, 5.8, 6.249], [6.678, 1.872, 8.332], [9.803, 2.257, 8.009], [6.895, 0.259, 6.006], [4.522, 8.838, 9.468], [8.73, 6.758, 16.989], [0.511, 6.397, 12.106], [10.271, 7.116, 8.222], [10.006, 3.238, 6.691], [1.209, 1.078, 12.966], [5.342, 3.4, 10.683], [5.298, 10.439, 6.008], [5.791, 5.956, 10.576], [6.789, 2.738, 11.103], [10.113, 4.796, 7.136], [2.876, 5.554, 6.842], [8.895, 7.682, 8.88], [7.152, 1.762, 9.851], [7.876, 3.959, 10.95], [5.411, 9.576, 13.289], [9.158, 8.918, 11.692], [8.554, 9.4, 16.722], [8.03, 8.326, 7.675], [3.386, 5.246, 10.932], [1.516, 6.285, 6.257], [4.818, 9.76, 10.747], [0.038, 1.351, 11.928], [4.183, 9.732, 8.174], [6.826, 2.101, 12.541], [0.881, 2.665, 6.042], [4.234, 6.1, 6.119], [9.174, 8.701, 10.113], [10.199, 10.142, 14.89], [4.141, 1.276, 12.324], [2.693, 6.353, 9.966], [3.01, 3.944, 6.649], [10.464, 6.344, 6.798], [6.355, 4.455, 5.434], [4.367, 0.51, 7.212], [9.708, 5.458, 11.966], [0.369, 1.309, 10.339], [6.4, 6.474, 9.199], [2.219, 2.569, 6.96], [7.271, 3.165, 5.848], [0.347, 2.486, 9.238], [5.814, 7.97, 9.046], [9.401, 7.14, 5.792], [5.075, 1.674, 8.114], [7.159, 6.719, 19.014], [8.938, 9.504, 22.221], [6.567, 3.7, 15.352], [0.08, 9.508, 18.562], [5.438, 8.041, 20.827], [0.231, 2.813, 17.189], [1.938, 0.264, 20.641], [1.939, 2.789, 20.829], [7.188, 0.298, 22.596], [7.049, 7.973, 17.348], [3.702, 1.04, 18.952], [3.683, 4.21, 18.03], [7.187, 6.922, 21.117], [3.686, 5.548, 22.588], [0.5, 4.128, 18.6], [1.075, 9.597, 13.394], [1.938, 9.506, 22.222], [3.689, 8.356, 22.648], [8.936, 0.258, 20.638], [5.592, 0.333, 18.492], [7.56, -0.121, 14.506], [5.693, 6.448, 16.888], [1.823, 1.452, 17.031], [3.874, 6.666, 14.763], [7.242, 2.906, 16.968], [3.688, 0.298, 22.592], [1.938, 8.039, 20.83], [2.935, 9.427, 12.688], [5.439, 5.515, 20.636], [2.018, 5.461, 18.515], [3.688, 1.673, 21.122], [8.938, 2.784, 20.832], [5.438, 4.257, 22.218], [7.185, 3.108, 22.647], [3.686, 6.924, 21.119], [2.422, 5.362, 14.974], [7.187, 8.356, 22.644], [3.517, 2.5, 16.496], [2.497, 9.2, 17.406], [0.189, 3.105, 22.647], [1.519, 3.698, 15.957], [5.439, 9.507, 22.221], [8.94, 8.035, 20.829], [0.185, 5.546, 22.597], [8.889, 0.061, 18.58], [3.673, 6.631, 19.05], [8.941, 5.508, 20.636], [1.849, 0.123, 18.524], [1.932, 5.512, 20.638], [3.689, 3.107, 22.647], [7.328, 1.493, 18.888], [8.95, 5.432, 18.437], [0.188, 6.919, 21.122], [6.689, 7.85, 14.814], [5.276, 5.418, 18.533], [3.92, 3.984, 15.117], [0.189, 8.355, 22.649], [7.187, 5.549, 22.588], [6.967, 4.27, 18.38], [1.938, 4.256, 22.22], [7.187, 1.671, 21.122], [0.205, 6.626, 18.93], [5.458, 1.937, 17.21], [0.188, 1.67, 21.121], [5.438, 2.79, 20.827], [0.019, 1.504, 18.902], [9.051, 3.927, 17.018], [4.01, 1.178, 15.172], [5.441, 0.264, 20.64], [8.938, 4.256, 22.221], [0.186, 0.296, 22.593], [7.25, 9.403, 18.879], [5.721, 5.679, 14.807], [3.87, 8.994, 15.443], [1.361, 5.913, 13.353], [9.773, 2.733, 12.267], [0.341, 8.077, 16.767], [1.666, 8.503, 14.858], [1.834, 6.235, 16.671], [5.499, 9.399, 17.106], [5.093, 2.507, 13.697], [8.857, 1.355, 16.5]]}, "run_times": ["melt and quench of 2 cells with the learned potential PET-MAD, 64 runs (154 atoms): 2,233 to 4,545 s each on 4 vCPUs (AMD EPYC, Intel Xeon).", "r²SCAN relaxation, 128 runs (154 atoms): 103 to 852 s each on 16 vCPUs (AMD EPYC, Intel Xeon).", "HSE06 single point, 4 runs (154 atoms): 422 to 694 s each on 16 vCPUs (AMD EPYC)."]}